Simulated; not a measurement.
{"formula": "PdIn", "space_group": "Pm-3m", "property": "sound speeds, the Debye temperature, and rough estimates of the thermal conductivity", "method": {"name": "Christoffel's equation for sound, starting from the crystal as relaxed in optB86b-vdW", "program": "VASP 6.6.1", "run_in": "optB86b-vdW", "by_quantity": ["Debye temperature, longitudinal speed of sound, transverse speed of sound: optB86b-vdW, from the elastic constants"], "in_general": "The elastic constants, from strained cells in the ground state's own method, give the speeds and the Debye temperature. Cahill's model gives the conductivity of a glass, and Slack's formula a rough one for the crystal, with no scattering calculated and the anharmonicity guessed from Poisson's ratio. In our test on 51 measured crystals, with r²SCAN's elastic constants, Slack's was typically off by a factor of 2.6, either way. The ground state's own program gives the stresses. Our own scripts fit the elastic constants to them, and apply the published formulas."}, "structure": {"cell": {"a": 3.273}, "sites": [["Pd", "1a", 0, 0, 0], ["In", "1b", 0.5, 0.5, 0.5]], "relaxed_in": "optB86b-vdW", "starting_structure": "a calculated one from the Materials Project"}, "values": {"longitudinal_sound_speed_of_a_polycrystal_in_km/s": 3.96, "shear_sound_speed_of_a_polycrystal_in_km/s": 1.7, "Debye_mean_of_the_sound_speeds_in_km/s": 1.89, "highest_sound_speed_in_any_direction_in_km/s": 4.24, "lowest_sound_speed_in_any_direction_in_km/s": 1.19, "acoustic_impedance_of_a_polycrystal_in_MRayl": 41.5, "Debye_temperature_from_the_elastic_constants_in_K": 217, "least_lattice_thermal_conductivity_at_300_K_by_Cahill's_model_in_W/(m_K)": 0.57, "lattice_thermal_conductivity_at_300_K_by_Slack's_formula_in_W/(m_K)": null}, "notes_on_the_results": {"notes": ["Sound, from the elastic constants by VASP's optB86b-vdW: in a polycrystal 3.96 km/s lengthwise and 1.70 in shear, from a bulk modulus of 124 GPa, a shear modulus of 30.4 GPa and a density of 10.48 g/cm³. Its acoustic impedance is 41.5 MRayl.", "The three waves' speeds in km/s are 3.70, 2.16 and 2.16 along a. Over all directions they range from 1.19 to 4.24.", "Debye temperature: 217 K, from a mean speed of 1.89 km/s, which is over the single crystal's directions and weights the slowest waves most.", "Cahill's model gives 0.57 W/(m K) at 300 K for the conductivity that its lattice would have as a glass, which is roughly the least that it could have.", "In optB86b-vdW it is a metal, whose electrons carry and scatter heat, so Slack's estimate is left out."]}, "run_times": {"this_calculation": ["The learned potential PET-OMat, finite-difference Hessian to precondition DFT's relaxation, 2 runs (2 atoms): 1 s each on 4 vCPUs (Intel Xeon).", "VASP, optB86b-vdW relaxation in a fixed cell for the elastic constants, 2 runs (2 atoms, 25×25×25 k-mesh, 1 step): 3.6 to 4.8 min each on 16 vCPUs.", "Together these used 2.2 vCPU-hours."]}}